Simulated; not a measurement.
{"property": "formation energy and charge levels of a defect in a 2D semiconductor or insulator", "host": "monolayer PtSe₂ (1T)", "formula": "PtSe2", "defect": "Ru on a site of Pt", "symbol": "Ru_Pt", "series": ["Atoms on a site of Pt, in monolayer PtSe₂, with what is put in changing", "Monolayers with Ru on the site of a cation, with the host changing"], "method": "Plane-wave PAW DFT in our DFT code, on a free-standing monolayer that repeats only in its plane, with no symmetry and no vibrations. r²SCAN+rVV10 made 72 rough relaxations in a cell of 36 sites at one k-point, from different sites, remade bonds, random moves and net spins, and from the lowest neutral shapes among 120 relaxations in the learned potential PET-MAD and in another. r²SCAN+rVV10 relaxed the lowest few at each charge in the main cell of 75 sites at Γ, and HSE06, which has no dispersion here, relaxed the lowest few of those, and each charge's shape at the next. r²SCAN+rVV10 also tried HSE06's lowest. rev-vdW-DF2 relaxed only r²SCAN+rVV10's lowest, or failing that HSE06's. Each of these three functionals has its own lattice, which is held. Forces were brought under 0.025 eV/Å. The charges from −2 to +2 were tried. The screened hybrid is a single point on HSE06's structure. It is r²SCAN with a share of exact exchange that follows the sheet's calculated screening, from 6% at short range to 100% at long range. Spin–orbit coupling is only in the values that name it, which are single points with any moment along the normal. Each listed charge's lowest state in the main cell was tested by our DFT code's search for lower electronic states. A charged cell is corrected to a lone defect by our own form of the dielectric-slab correction (after Komsa and others, Phys. Rev. X 4, 031044), with r²SCAN+rVV10's static polarisabilities and the far atoms' potentials.", "lab_check_and_known_error": "This kind missed its lab check for levels, sites and ionisation energies, and passed it for the type of doping. The levels were measured by tunnelling in Mo and W dichalcogenides on substrates, while these sheets are free, and are themselves uncertain by 0.1 to 0.35 eV. With spin–orbit shifts added, HSE06's one-electron levels missed 21 measured depths by 0.30 eV on average (14% of the gap, against a mark of 10%), mostly by being shallower, and ordered 87% of clearly different pairs rightly. Its charge transition levels missed 12 by 0.29 eV (15%), the screened hybrid's by 0.27 (14%), and both ordered only 55% rightly. HSE06 had the measured type of doping in 24 of 26 cases, and the site, shape or spin in 10 of 14, some of them measured on thicker crystals, and two hosts' ionisation energies missed by 3% on average. Before doubtful measurements were set aside those were 25 of 29, 10 of 15 and, for three hosts, 6%. No formation energy was checked against a measurement. In r²SCAN+rVV10, and mostly in Mo and W dichalcogenides, a cell about twice as large moved formation energies and levels by 0.02 eV on average (under 1% of the mean energy or gap), though a shallow carrier's can move by 0.2. In that functional VASP repeated 49 formation energies to 0.02 eV on average (0.7% of their mean size), and 99 levels to under 0.01 eV (0.3% of the gap). In 59 cases from across this kind, a search with three times the starts found an HSE06 state that was over 0.1 eV lower (4% of a typical gap) at 10 of 195 charges, by up to 0.85 eV, though at none in a Mo or W dichalcogenide.", "definitions": "A defect counts as named while its guests stay near their sites and no other atom leaves its own by most of a bond. Other defects of the same atoms, such as swaps, weren't searched in full. Charge transition levels are thermodynamic, between the lowest shapes and spins found at each charge, and include the weakly screened energy of charging a sheet in vacuum. Of the band gaps, only the screened hybrid's and G₀W₀'s have that energy too, so a level just beyond another method's edge (a negative depth) can be inside a free sheet's gap. The screened hybrid's depths can be a few tenths of an eV too large, as its gap is mostly wider than G₀W₀'s and lacks spin–orbit coupling. A substrate or a dielectric would narrow the gap, and make donors and acceptors shallower. A carrier spreads over the cell if its mean weight on the outer half of the atoms is over 60% of that on all. A charge that is only such a carrier isn't counted, and a method that doesn't hold a charge has no value for its levels. A defect that is positive at mid-gap acts as a donor, and one that is negative as an acceptor, while a neutral one may still be a deep trap. There two charges are given where a level lies within 0.1 eV, and a neutral defect's spread carrier counts as given up. The screening length is 2π times the in-plane polarisability. One-electron levels are Kohn–Sham eigenvalues above that method's valence band, aligned by the far atoms with no charge correction. They're among the ten bands on either side of the last filled one, less those that spread over the cell. Without spin or spin–orbit coupling each holds two electrons. HSE06's solid reservoirs have r²SCAN+rVV10's cells, which are scaled to its own minimum unless they hold layers, chains or molecules. In a limit that is rich in one of the host's elements, the monolayer sets the other's, and no further compound is considered. A method in which the monolayer is unstable against its elements has no such limits. Heights count from the bent sheet, and nearest atoms are in Å from the defect's middle, with z along the normal. Moments are Hirshfeld's. A small v is a vacancy.", "notes": ["HSE06 suits metals poorly, so its formation energies that rest on metallic Pt are less sure, though the levels don't rest on that. In HSE06, r²SCAN+rVV10 and rev-vdW-DF2 that metal has a cohesion of about 4.9, 6.1 and 5.9 eV an atom.", "HSE06 suits metals poorly, so its formation energies that rest on metallic Ru are less sure, though the levels don't rest on that. In HSE06, r²SCAN+rVV10 and rev-vdW-DF2 that metal has a cohesion of about 5.3, 6.7 and 7.2 eV an atom.", "Ru_Pt(+1) is counted, in r²SCAN+rVV10 and the runs that start from it, with a net spin of 3 μB and another shape. There: One Ru lies 0.20 Å sideways from a site of Pt, with 6 Se at 2.46, 2.50 (×2), 2.53 (×2) and 2.59 Å.", "Ru_Pt(+1) has another spin within 0.05 eV in HSE06, so its spin is undecided.", "In HSE06 the level to the charge +2 lies well inside the valence band, and isn't listed."], "host_values": {"lattice_constants_Å": {"HSE06": [3.692], "r²SCAN+rVV10": [3.684], "rev-vdW-DF2": [3.719]}, "bonds_in_HSE06_Å": {"Pt–Se": [2.5]}, "band_gap_eV": {"HSE06": 1.98, "screened hybrid": 2.47, "r²SCAN+rVV10": 1.57, "rev-vdW-DF2": 1.3, "r²SCAN+rVV10 with spin–orbit coupling": 1.4, "G₀W₀ from r²SCAN, on HSE06's structure": 2.35}, "valence_band_from_the_vacuum_eV": {"HSE06": -6.13, "screened hybrid": -6.44, "r²SCAN+rVV10": -5.95, "rev-vdW-DF2": -5.86, "r²SCAN+rVV10 with spin–orbit coupling": -5.75}, "static_screening_length_in_r²SCAN+rVV10_Å": 45.9, "formation_energy_eV_per_formula_unit": {"HSE06": -1.55, "r²SCAN+rVV10": -1.06, "rev-vdW-DF2": -0.88}}, "formation_energy_when_neutral_eV": {"from hcp Ru and fcc Pt": {"HSE06": 1.18, "r²SCAN+rVV10": 1.22, "rev-vdW-DF2": 1.38}, "on the two limits": "They are lower bounds, since a guest's own compounds with the host's elements may form first, which can raise them by several eV.", "Pt-rich, with Ru from hcp Ru": {"HSE06": 1.18, "r²SCAN+rVV10": 1.22, "rev-vdW-DF2": 1.38}, "Se-rich, with Ru from hcp Ru": {"HSE06": -0.37, "r²SCAN+rVV10": 0.16, "rev-vdW-DF2": 0.5}}, "charge_with_the_Fermi_level_at_mid_gap": {"HSE06": "0 or -1", "screened hybrid": "0", "r²SCAN+rVV10": "0", "rev-vdW-DF2": "0"}, "charges_stable_within_the_gap": {"HSE06": [0, -1], "screened hybrid": [1, 0, -1]}, "charge_transition_levels": [{"transition": "(+1/0)", "caution": "Some of these results are doubtful; see the notes after them.", "from_the_vacuum_eV": {"HSE06": -6.24, "screened hybrid": -6.17, "r²SCAN+rVV10": -6.03, "rev-vdW-DF2": -5.97, "r²SCAN+rVV10 with spin–orbit coupling": -5.99}, "above_the_valence_band_eV": {"HSE06": -0.1, "screened hybrid": 0.28, "r²SCAN+rVV10": -0.08, "rev-vdW-DF2": -0.11, "r²SCAN+rVV10 with spin–orbit coupling": -0.24}, "below_the_conduction_band_eV": {"HSE06": 2.08, "screened hybrid": 2.2, "r²SCAN+rVV10": 1.65, "rev-vdW-DF2": 1.41, "r²SCAN+rVV10 with spin–orbit coupling": 1.64}, "notes_on_the_results": {"caution": ["At the charge +1, r²SCAN+rVV10 has another shape or spin than HSE06, and rev-vdW-DF2 starts from that."]}}, {"transition": "(0/-1)", "from_the_vacuum_eV": {"HSE06": -5.17, "screened hybrid": -5.06, "r²SCAN+rVV10": -4.97, "rev-vdW-DF2": -4.96, "r²SCAN+rVV10 with spin–orbit coupling": -4.97}, "above_the_valence_band_eV": {"HSE06": 0.96, "screened hybrid": 1.38, "r²SCAN+rVV10": 0.98, "rev-vdW-DF2": 0.9, "r²SCAN+rVV10 with spin–orbit coupling": 0.78}, "below_the_conduction_band_eV": {"HSE06": 1.02, "screened hybrid": 1.09, "r²SCAN+rVV10": 0.6, "rev-vdW-DF2": 0.4, "r²SCAN+rVV10 with spin–orbit coupling": 0.61}}, {"transition": "(-1/-2)", "from_the_vacuum_eV": {"HSE06": -3.79, "screened hybrid": -3.86, "r²SCAN+rVV10": -3.88, "rev-vdW-DF2": -4.1, "r²SCAN+rVV10 with spin–orbit coupling": -3.86}, "above_the_valence_band_eV": {"HSE06": 2.34, "screened hybrid": 2.59, "r²SCAN+rVV10": 2.07, "rev-vdW-DF2": 1.77, "r²SCAN+rVV10 with spin–orbit coupling": 1.89}, "below_the_conduction_band_eV": {"HSE06": -0.37, "screened hybrid": -0.11, "r²SCAN+rVV10": -0.49, "rev-vdW-DF2": -0.46, "r²SCAN+rVV10 with spin–orbit coupling": -0.5}}], "agreement_of_the_methods": "HSE06, r²SCAN+rVV10 and rev-vdW-DF2 agree on the sign of the formation energy from the elements, and span 0.20 eV, or 14% of the largest. HSE06, screened hybrid, r²SCAN+rVV10 and rev-vdW-DF2 agree on its charge at mid-gap, though a level lies close to there. From the vacuum, the 4 functionals' (+1/0) levels span 0.27 eV, or 14% of HSE06's gap. From the vacuum, the 4 functionals' (0/-1) levels span 0.21 eV, or 11% of HSE06's gap. From the vacuum, the 4 functionals' (-1/-2) levels span 0.31 eV, or 16% of HSE06's gap.", "states": [{"charge": 1, "method": "HSE06", "net_spin_μB": 1, "structure": "One Ru lies 0.09 Å along the normal and 0.40 Å sideways from a site of Pt, with 6 Se at 2.38, 2.42, 2.51 (×2), 2.58 and 2.66 Å and 1 Pt at 3.12 Å.", "largest_moments_μB": ["Ru 0.68", "Se 0.12", "Se 0.10", "Se 0.06"], "Bader_charges_e": ["Ru +0.54"], "one_electron_levels_in_the_gap_eV": {"HSE06": ["0.83: up, empty, 60% on Se, 26% on Ru, 14% on Pt", "1.68: up, empty, 64% on Se, 31% on Pt, 5% on Ru", "0.96: down, empty, 46% on Se, 42% on Ru, 12% on Pt", "1.15: down, empty, 49% on Se, 38% on Ru, 13% on Pt", "1.69: down, empty, 63% on Se, 32% on Pt, 5% on Ru"], "r²SCAN+rVV10 with spin–orbit coupling": ["0.12: empty", "0.26: empty", "0.37: empty", "1.34: empty"]}, "charge_correction_eV": 0.73, "nearest_atoms": ["Ru 0.00 0.00 0.11", "Se -2.04 1.08 -1.22", "Se -2.09 -0.96 1.28", "Se 1.48 -1.12 1.59", "Se 1.41 1.25 -1.41", "Se -0.31 2.20 1.30", "Se -0.35 -2.05 -1.31", "Pt 3.12 0.09 0.04", "Pt 1.44 -3.13 0.07", "Pt -3.97 0.08 0.02", "Pt 1.45 3.33 -0.05", "Pt -2.18 3.26 0.00", "Pt -2.19 -3.11 0.01"], "next_states_found": [{"higher_by_eV": {"HSE06": 0.05}, "net_spin_μB": 3, "structure": "One Ru lies 0.23 Å sideways from a site of Pt, with 6 Se at 2.46 (×2), 2.50 (×2) and 2.58 (×2) Å."}]}, {"charge": 0, "method": "HSE06", "net_spin_μB": 2, "structure": "One Ru lies 0.05 Å along the normal and 0.17 Å sideways from a site of Pt, with 6 Se at 2.45, 2.50 (×2), 2.53 (×2) and 2.58 Å.", "largest_moments_μB": ["Ru 1.41", "Se 0.10", "Se 0.05", "Se 0.05"], "Bader_charges_e": ["Ru +0.69"], "one_electron_levels_in_the_gap_eV": {"HSE06": ["1.23: down, empty, 52% on Ru, 35% on Se, 12% on Pt", "1.28: down, empty, 52% on Ru, 34% on Se, 14% on Pt"], "r²SCAN+rVV10 with spin–orbit coupling": ["0.08 (×2): filled", "0.57: empty", "0.67: empty"]}, "nearest_atoms": ["Ru 0.00 0.00 0.07", "Se -1.91 1.11 -1.25", "Se 1.75 -1.01 1.46", "Se -0.11 2.21 1.31", "Se -1.96 -1.01 1.30", "Se -0.17 -2.06 -1.33", "Se 1.70 1.18 -1.33", "Pt 1.68 -3.10 0.03", "Pt 3.52 0.09 0.03", "Pt -1.97 3.26 0.01", "Pt -3.81 0.07 0.01", "Pt 1.71 3.29 -0.01", "Pt -2.00 -3.12 -0.01"], "next_states_found": [{"higher_by_eV": {"HSE06": 0.18}, "net_spin_μB": 0, "structure": "One Ru lies 0.33 Å sideways from a site of Pt, with 6 Se at 2.40 (×2), 2.54 (×2) and 2.58 (×2) Å and 1 Pt at 3.14 Å."}]}, {"charge": -1, "method": "HSE06", "net_spin_μB": 1, "structure": "One Ru lies on a site of Pt, with 6 Se at 2.51 Å.", "largest_moments_μB": ["Ru 0.88"], "Bader_charges_e": ["Ru +0.59"], "one_electron_levels_in_the_gap_eV": {"HSE06": ["0.05 (×3): up, filled, 70% on Se, 19% on Ru, 12% on Pt", "0.14 (×2): up, filled, 87% on Se, 11% on Pt", "0.04: down, filled, 91% on Se, 6% on Pt", "0.13 (×2): down, filled, 87% on Se, 11% on Pt", "0.24 (×2): down, filled, 48% on Se, 39% on Ru, 13% on Pt", "1.76: down, empty, 39% on Ru, 36% on Se, 25% on Pt"], "r²SCAN+rVV10 with spin–orbit coupling": ["0.11: filled", "0.15 (×2): filled", "0.20: filled", "0.34: filled", "0.46: filled", "0.93: empty"]}, "charge_correction_eV": 0.76, "nearest_atoms": ["Ru 0.00 0.00 0.00", "Se 0.00 2.15 1.30", "Se 1.86 -1.08 1.30", "Se -1.86 -1.08 1.30", "Se -1.86 1.08 -1.30", "Se 1.86 1.08 -1.30", "Se 0.00 -2.15 -1.30", "Pt -1.85 3.20 0.00", "Pt 1.85 -3.20 0.00", "Pt 3.69 0.00 0.00", "Pt -3.70 0.00 0.00", "Pt 1.85 3.20 0.00", "Pt -1.85 -3.20 0.00"]}, {"charge": -2, "method": "HSE06", "net_spin_μB": 0, "structure": "One Ru lies on a site of Pt, with 6 Se at 2.49 Å.", "Bader_charges_e": ["Ru +0.41"], "one_electron_levels_in_the_gap_eV": {"HSE06": ["0.23: filled, 91% on Se, 6% on Pt", "0.27 (×2): filled, 84% on Se, 13% on Pt", "0.70 (×3): filled, 54% on Ru, 34% on Se, 13% on Pt"], "r²SCAN+rVV10 with spin–orbit coupling": ["0.14 (×2): filled", "0.29 (×2): filled", "0.63 (×4): filled", "0.81 (×2): filled"]}, "charge_correction_eV": 3.05, "nearest_atoms": ["Ru 0.00 0.00 0.00", "Se 0.00 -2.14 -1.28", "Se 1.85 1.07 -1.28", "Se 1.85 -1.07 1.28", "Se -1.85 1.07 -1.28", "Se -1.85 -1.07 1.28", "Se 0.00 2.14 1.28", "Pt 1.85 -3.20 0.00", "Pt -1.85 3.20 0.00", "Pt 3.69 0.00 0.00", "Pt 1.85 3.20 0.00", "Pt -1.85 -3.20 0.00", "Pt -3.70 0.00 0.00"]}], "lowest_neutral_shapes_of_the_search": [{"method": "r²SCAN+rVV10, roughly, in the small cell", "above_the_lowest_eV": 0.0, "net_spin_μB": 2, "structure": "One Ru lies 0.12 Å along the normal and 0.11 Å sideways from a site of Pt, with 6 Se at 2.46, 2.49 (×2), 2.53 (×2) and 2.58 Å."}, {"method": "r²SCAN+rVV10, roughly, in the small cell", "above_the_lowest_eV": 0.2, "net_spin_μB": 0, "structure": "One Ru lies 0.32 Å sideways from a site of Pt, with 6 Se at 2.41 (×2), 2.53, 2.55, 2.57 and 2.60 Å and 1 Pt at 3.17 Å."}], "run_times": ["r²SCAN+rVV10 single point in our DFT code (36 atoms): 16 s on 4 vCPUs (AMD EPYC).", "r²SCAN+rVV10 rough relaxations of the search, up to eight in turn, in our DFT code, 18 runs (36 atoms): 68 to 1,440 s each on 4 vCPUs (AMD EPYC, Intel Xeon).", "relaxations with a learned potential, and not DFT (36 atoms): 11 s on one shared H100.", "relaxations with the learned potential PET-MAD, and not DFT (36 atoms): 93 s on 16 vCPUs (AMD EPYC).", "r²SCAN+rVV10 single point in our DFT code, 7 runs (75 atoms): 33 to 182 s each on 16 vCPUs (AMD EPYC, Intel Xeon).", "r²SCAN+rVV10 relaxation in our DFT code, 9 runs (75 atoms): 79 to 373 s each on 16 vCPUs (AMD EPYC, Intel Xeon).", "HSE06 single point in our DFT code (75 atoms): 15 s on one H200.", "HSE06 relaxation in our DFT code, 11 runs (75 atoms): 11 to 30 s each on one H200.", "HSE06 relaxation in our DFT code, 3 runs (75 atoms): 233 to 1,246 s each on 16 vCPUs (Intel Xeon).", "HSE06 search for a lower electronic state in our DFT code, 2 runs (75 atoms): 508 to 892 s each on 32 vCPUs (Intel Xeon).", "r²SCAN+rVV10 search for a lower electronic state in our DFT code, 8 runs (75 atoms): 133 to 2,202 s each on 16 vCPUs (AMD EPYC, Intel Xeon).", "screened hybrid single point in our DFT code (75 atoms): 23 s on one H200.", "screened hybrid single point with a search for a lower electronic state in our DFT code (75 atoms): 2,647 s on 32 vCPUs (Intel Xeon).", "rev-vdW-DF2 single point in our DFT code (75 atoms): 21 s on 16 vCPUs (AMD EPYC).", "rev-vdW-DF2 relaxation with a search for a lower electronic state in our DFT code, 5 runs (75 atoms): 51 to 464 s each on 16 vCPUs (AMD EPYC, Intel Xeon).", "r²SCAN+rVV10 spin–orbit single point in our DFT code (75 atoms): 12 s on one H100.", "r²SCAN+rVV10 spin–orbit single point with a search for a lower electronic state in our DFT code (75 atoms): 24 s on one H100.", "HSE06 search for a lower electronic state in our DFT code, 4 runs (75 atoms): 34 to 47 s each on one H200.", "screened hybrid single point with a search for a lower electronic state in our DFT code, 4 runs (75 atoms): 48 to 118 s each on one H200.", "r²SCAN+rVV10 spin–orbit single point with a search for a lower electronic state in our DFT code, 4 runs (75 atoms): 22 to 35 s each on one H200.", "HSE06 search for a lower electronic state in our DFT code (75 atoms): 80 s on one H100."]}